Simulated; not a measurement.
{"formula": "TiAu3Al2", "space_group": "P6_3/mmc", "property": "relaxed structure and formation energy", "method": {"name": "r²SCAN", "program": "our DFT code", "known_error": "On alloys and other crystals with few anions or none in our tests, it missed measured formation enthalpies by 0.05 eV per atom and volumes by 1.5% on average. Its competing phases and elements may have used any of our builds. Put on one zero, their energies agreed within 0.13 meV per atom in nine of ten, but about one magnetic run in fifty ended in another state."}, "notes": ["A learned potential took the relaxation's first steps, and DFT finished it. No distortion of lower symmetry was looked for, except any that an order of spins or orbitals brings, so the crystal may be unstable against one.", "The values with spin–orbit coupling rest on a further run, with no atom moved and the spins started along c. All the others leave it out. In our tests on six compounds, our DFT code and VASP differed by 0.01 eV per atom on average in the coupling's effect on the formation energy.", "The hull is built from a list of measured and predicted phases of these elements, in the same method. Most of those were relaxed by a learned potential and then loosely by DFT, which in a few left the potential's cell as it was.", "In our tests the cohesive energies of 22 transition metals missed by 0.4 eV per atom on average, and a compound carries its elements' errors in proportion.", "The states at the Fermi level are averaged over about 0.1 eV.", "A label such as Au1 counts that element's sites, in the structure's order.", "The formation energy is relative to ω-Ti (lower in r²SCAN than its usual form), fcc Au and fcc Al.", "Our list of phases has no other structure of this formula, so none was compared.", "r²SCAN can give a metal moments that are too large, or that the real one lacks, and can choose the wrong order."], "structure": {"cell": {"a": 4.391, "c": 12.014}, "sites": [["Ti", "2b", 0, 0, 0.25], ["Au", "2a", 0, 0, 0], ["Au", "4f", "1/3", "2/3", 0.1339], ["Al", "4f", "1/3", "2/3", 0.5997]], "relaxed_in": "r²SCAN", "before_relaxation": {"source": "a calculated one from the Alexandria database", "space_group": "P6_3/mmc", "cell": {"a": 4.43, "c": 12.022}, "sites": [["Ti", "2b", 0, 0, 0.25], ["Au", "2a", 0, 0, 0], ["Au", "4f", "1/3", "2/3", 0.1329], ["Al", "4f", "1/3", "2/3", 0.6051]]}}, "values": {"formation_energy_eV_per_atom": -0.398, "energy_above_hull_meV_per_atom": 88, "cohesive_energy_eV_per_atom": 4.09, "band_gap_eV": 0.0, "states_at_fermi_level_per_eV_per_atom": 0.47, "unenhanced_sommerfeld_coefficient_mJ_per_K2_per_mol_of_atoms": 1.12, "density_g_per_cm3": 11.47, "volume_Å3_per_atom": 16.72, "magnetic_order": "antiferromagnetic", "kind_of_order_is_decided_in_this_method": true, "net_moment_μB_per_formula_unit": 0.0, "formation_energy_with_spin_orbit_eV_per_atom": -0.428, "band_gap_with_spin_orbit_eV": 0.0, "states_at_fermi_level_with_spin_orbit_per_eV_per_atom": 0.48, "dimensions_of_bonding": 3, "is_polar": false, "nearest_neighbours_Å": {"Au–Al": 2.57, "Ti–Au": 2.89}, "neighbours": {"Ti": "8 Au (6 at 2.89 and 2 at 3.00 Å) and 6 Al at 3.11 Å", "Au1": "6 Al at 2.80 Å, 6 Au at 3.00 Å and 2 Ti at 3.00 Å", "Au2": "4 Al (3 at 2.57 and 1 at 2.81 Å), 4 Au (1 at 2.79 and 3 at 3.00 Å) and 3 Ti at 2.89 Å", "Al": "7 Au (3 at 2.57, 3 at 2.80 and 1 at 2.81 Å) and 3 Ti at 3.11 Å"}, "shortest_distances_of_other_pairs_Å": {"Al–Al": 3.49}, "lowest_mixture_of_other_formulas": [{"formula": "AuAl2", "space_group": "Fm-3m", "share_of_atoms": 0.5, "formation_energy_eV_per_atom": -0.483, "structure_is_from": "the Materials Project"}, {"formula": "TiAu2", "space_group": "Cmcm", "share_of_atoms": 0.5, "formation_energy_eV_per_atom": -0.489, "structure_is_from": "our own calculations"}], "energy_above_that_mixture_meV_per_atom": 88}, "run_times": {"relaxation_and_ground_state": ["The learned potential PET-MAD, first guess at the structure, which DFT may not use (12 atoms): 13 s on 4 vCPUs (AMD EPYC).", "Our DFT code, r²SCAN single point, 4 runs (12 atoms): from 9 s (192 k-points, light settings) to 19 s (256 k-points, spin-polarised, light settings) on 4 vCPUs (AMD EPYC), summing to 59 s.", "Our DFT code, r²SCAN single point, 8 runs (spin-polarised): from 11 s (12 atoms, 605 k-points) to 59 s (24 atoms, 360 k-points) on 16 vCPUs (AMD EPYC), summing to 2.9 min.", "Our DFT code, r²SCAN relaxation, 2 runs (spin-polarised): 16 s (12 atoms, 243 k-points, 4 steps) and 66 s (24 atoms, 120 k-points, 6 steps) on 16 vCPUs (AMD EPYC).", "Our DFT code, r²SCAN single point (12 atoms, 192 k-points, spin-polarised, light settings): 1.7 min on 4 vCPUs (AMD EPYC).", "Our DFT code, r²SCAN single point with band energies (24 atoms, 360 k-points, bands at 126 k-points, spin-polarised): 96 s on 16 vCPUs (AMD EPYC).", "Our DFT code, r²SCAN single point with density of states (24 atoms, 48 k-points, 384-point k-mesh for the density of states, spin-polarised): 42 s on 16 vCPUs (AMD EPYC).", "Our DFT code, r²SCAN+SOC single point with density of states (24 atoms, 48 k-points, 384-point k-mesh for the density of states): 2.0 min on 16 vCPUs (AMD EPYC).", "Together these used 2.5 vCPU-hours."]}}